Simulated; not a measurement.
{"formula": "AgAlSeS", "space_group": "Cc", "property": "Pockels effect", "method": {"name": "r²SCAN perturbation theory for χ⁽²⁾, the Raman tensors, the Born charges and the vibrations at Γ, in a clamped cell at 0 K and at low optical frequency", "program": "The DFT code, with our own scripts for combining those by Veithen, Gonze and Ghosez's formula", "known_error": "In our tests on ten bulk crystals with gaps over 1.5 eV in r²SCAN, a main entry was typically 16% from the measured one and 0.6 to 1.3 times it, but three or four times off against films of AlN and GaN, and other entries were rougher."}, "notes": ["r is in Voigt's notation, with x along a, y along b and z normal to both. Symmetry gives the entries that aren't listed, and all change sign in the inverted crystal.", "Each largest value is over all polarisations of the light and directions of the field. The field's sense, which isn't given, is the one that makes r positive, and its parts' signs follow that.", "A field E changes the refractive index n by −n³rE/2.", "The electrons' and the ions' parts are given for the six largest entries only.", "The remaining notes are on the crystal's structure and ground state.", "r²SCAN puts Cu's and Ag's filled d levels too high, so such a compound's gap is typically 0.6 to 1.1 eV too narrow, and can close."], "values": {"largest_r_pm_per_V": 2.59, "largest_n3r_pm_per_V": 35.7, "largest_n3r_over_the_permittivity_along_the_field_pm_per_V": 4.35, "of_the_largest_r": {"light_polarised": "at θ = 52° from z and φ = 0° from x", "field": "at θ = 52° from z and φ = 0° from x", "electrons_part_pm_per_V": 1.32, "ions_part_pm_per_V": 1.27, "clamped_permittivity_along_the_field": 8.21, "vibrations_that_give_most": [{"frequency_cm-1": 220, "part_pm_per_V": 0.76, "kinetic_energy": "83% on S"}, {"frequency_cm-1": 103, "part_pm_per_V": 0.31, "kinetic_energy": "50% on Ag, 18% on Al, 16% on Se and 16% on S"}, {"frequency_cm-1": 67, "part_pm_per_V": 0.21, "kinetic_energy": "50% on Ag, 27% on Se and 17% on Al"}]}, "r_pm_per_V": {"r51": 1.93, "r42": -1.91, "r13": 1.85, "r23": -1.72, "r53": 0.43, "r31": 0.32, "r62": 0.09, "r33": 0.08, "r11": 0.06, "r21": -0.05}, "electrons_parts_pm_per_V": {"r51": 0.86, "r42": -0.82, "r13": 0.8, "r23": -0.77, "r53": 0.38, "r31": 0.39}, "ions_parts_pm_per_V": {"r51": 1.07, "r42": -1.09, "r13": 1.05, "r23": -0.95, "r53": 0.05, "r31": -0.07}, "refractive_indices_for_light_polarised": {"at θ = 15° from z and φ = 180° from x": 2.33, "along b": 2.408, "at θ = 75° from z and φ = 0° from x": 2.412}}, "structure": {"cell": {"a": 8.291, "b": 8.303, "c": 6.677, "beta": 127.36}, "sites": [["Ag", "4a", 0, 0.1414, 0], ["Al", "4a", 0.016, 0.3799, 0.5011], ["Se", "4a", 0.1545, 0.1399, 0.747], ["S", "4a", 0.1173, 0.4013, 0.2543]], "relaxed_in": "r²SCAN", "starting_structure": "a calculated one, made by putting other elements into a structure from the Materials Project or the Crystallography Open Database and relaxing it with the learned potential PET-OMat"}, "ground_state": {"method": "r²SCAN", "program": "dft", "energy_above_hull_meV_per_atom": 4, "magnetic_order": "none"}, "notes_on_the_results": {"notes": ["The electrons' response keeps r²SCAN's own gap, which is about 2.1 eV on its k-mesh, though a mesh can miss the band edges. The cell is clamped, as above its acoustic resonances, so the part that a piezoelectric strain adds is left out.", "The product n³r is largest for about the same light and field as r.", "The ratio of n³r to the clamped permittivity along the field is largest for about the same light and field as r."]}, "run_times": {"this_property": ["r²SCAN DFPT Raman tensors and χ⁽²⁾ with their ground state (8 atoms, 4×4×4 k-mesh, 294-point k-mesh for the density and further k-points of its own for the field's response): 3.7 min on 16 vCPUs (AMD EPYC).", "r²SCAN DFPT Γ-point phonons, permittivity and Born charges with their ground state (8 atoms, 80 k-points, 80-point k-mesh for the density and further k-points of its own for the field's response): 42 s on 16 vCPUs (AMD EPYC).", "Together these used 70 vCPU-minutes."]}}